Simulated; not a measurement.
{"material": "amorphous Al₆₀La₃₃Mg₇ oxynitride with 21% N", "family": "amorphous high-κ oxides", "design": {"base": "Al", "second": "La", "second_percent": 33, "third": "Mg", "third_percent": 7, "fourth": null, "fourth_percent": 0, "nitrogen": 21}, "nominal_atomic_percent": {"Al": 25.8, "La": 14.19, "Mg": 3.01, "N": 11.97, "O": 45.03}, "method": "One cell of this glass, which learned potentials quenched from the melt and DFT then relaxed. One cell's values scatter about the glass's. Springs kept the hot anions from pairing. So fast a quench leaves more disorder than a real glass has, and the composition may really crystallise or unmix. VASP then calculated the cells in r²SCAN+rVV10 at one k-point, without spin. A cell counts as relaxed if no force is over 0.15 eV/Å. A learned potential proposes how the ions follow a strain or a field, and directions in which it slides are pinned. That can leave one cell's modulus a fifth too high. The moduli are Voigt's averages, an upper bound. Neighbours are counted within 1.32 times the cation's usual distance to its three nearest anions, and their means are over the cations. The mean bond length averages each kind of bond's median. The formation energy is from the elements' crystals and molecules, whose runs had their own cutoff and k-meshes, with no correction. The electrons' responses are plain r²SCAN's. The spectrum is of independent electrons on a finer mesh, with the empty bands raised by HSE06's shift. Tauc's line is fitted where α is 30,000 to 200,000 per cm, and no gap is given where it ends well below the cells' lowest transitions. The index is at 633 nm, from ε∞ in a finite field, with that spectrum's dispersion.", "check_against_measurements": {"summary": "Against measurements on dense films and bulk glasses of oxides and oxynitrides, this method's mean error, and its root-mean-square error in a change, were: density 1% low and 5% (45 cases); Young's modulus 18% low and 21% (29 cases); index 1% high and 3% (34 cases); dielectric constant κ 3% low and 37% (76 cases); Tauc gap 13% low and 23% (31 cases, and 1 with no value). Over amorphous materials of all sorts, they were 1% high and 2% for 50 bond lengths, and 1% high and 13% for 53 coordination numbers. No formation energy or thermal conductivity was compared.", "properties": {"density": {"bar": "met", "least_change_taken_as_resolved": "12%"}, "Young's modulus": {"bar": "missed, with an error in a change of 21% (23% among films), against a bar of 11% and 64% for predicting no change", "least_change_taken_as_resolved": "26%"}, "refractive index": {"bar": "missed, with an error in a change of 4.1% among films, against a bar of 3.5% and 19% for predicting no change", "least_change_taken_as_resolved": "7%"}, "dielectric constant κ": {"bar": "missed, with an error in a change of 37% (45% among films), against a bar of 15% and 90% for predicting no change", "least_change_taken_as_resolved": "57%"}, "Tauc gap": {"bar": "missed, with an error in a change of 23%, against a bar of 9% and 39% for predicting no change", "least_change_taken_as_resolved": "26%"}, "mean bond length": {"bar": "missed, with an error in a change of 2.7% among films, against a bar of 2% and 22% for predicting no change", "least_change_taken_as_resolved": "4%"}, "mean coordination number": {"bar": "missed, with an error in a change of 13% (15% among films), against a bar of 10% and 69% for predicting no change", "least_change_taken_as_resolved": "17%"}}}, "atoms_in_the_cell": {"Al": 26, "La": 14, "Mg": 3, "N": 12, "O": 45}, "density_g_per_cm3": 4.475, "youngs_modulus_gpa": 110.725, "mean_coordination": 4.977, "mean_bond_length_angstrom": 2.142, "formation_energy_ev_per_atom": -2.938, "static_dielectric_constant": 14.461, "refractive_index": 1.936, "tauc_gap_ev": 4.553, "bulk_modulus_gpa": 107.328, "shear_modulus_gpa": 41.687, "electronic_dielectric_constant": 3.643, "hse06_gap_between_levels_at_gamma_ev": 3.935, "failures": [], "structure_from_the_learned_potential": {"cubic_cell_side_angstrom": 11.034, "positions_angstrom": {"Al": [[0.839, 2.809, 5.695], [0.53, 2.434, 2.743], [7.915, 6.636, 7.547], [7.004, 5.45, 0.893], [5.946, 6.735, 9.978], [5.169, 5.335, 7.587], [5.325, 1.067, 10.661], [2.909, 5.672, 5.273], [7.016, 3.43, 9.075], [1.739, 5.247, 2.741], [4.768, 4.212, 0.129], [0.256, 5.261, 5.659], [6.146, 2.775, 6.003], [8.698, 3.806, 6.543], [10.034, 1.67, 7.873], [4.691, 10.894, 5.72], [4.827, 10.888, 2.56], [10.054, 4.607, 9.206], [10.582, 10.685, 2.206], [6.125, 8.515, 4.311], [1.92, 10.914, 1.249], [10.375, 8.279, 6.964], [9.387, 3.899, 1.292], [2.292, 4.353, 7.919], [5.236, 5.221, 4.378], [0.535, 8.008, 1.763]], "La": [[6.786, 10.434, 8.089], [8.97, 0.994, 10.544], [3.74, 2.725, 3.127], [8.698, 6.426, 3.858], [7.241, 9.469, 1.456], [4.006, 8.029, 6.899], [1.576, 10.622, 8.447], [7.697, 2.443, 3.212], [1.602, 2.959, 10.626], [9.358, 8.167, 10.011], [1.681, 10.842, 4.621], [4.205, 7.033, 2.066], [8.755, 10.433, 5.275], [2.135, 6.792, 10.025]], "Mg": [[4.015, 9.64, 10.275], [0.549, 7.71, 4.541], [4.509, 2.008, 8.119]], "N": [[1.528, 2.071, 4.2], [5.862, 3.619, 7.64], [1.794, 4.416, 6.172], [5.718, 3.45, 4.343], [8.311, 5.129, 2.035], [6.19, 6.879, 8.19], [8.984, 3.279, 8.344], [6.323, 4.775, 10.262], [4.591, 5.835, 5.955], [3.407, 5.198, 3.551], [5.829, 9.46, 5.853], [1.111, 9.678, 2.342]], "O": [[10.978, 1.326, 9.362], [3.481, 5.615, 8.334], [0.515, 5.606, 3.957], [10.357, 4.096, 10.886], [8.857, 0.351, 7.643], [2.951, 8.697, 8.845], [5.464, 1.191, 6.563], [2.272, 10.607, 10.638], [2.321, 7.383, 5.309], [3.129, 4.815, 10.949], [0.172, 7.757, 0.078], [5.391, 5.05, 1.608], [7.683, 9.915, 10.093], [7.127, 7.175, 0.274], [10.862, 9.368, 5.639], [5.117, 9.117, 2.918], [7.901, 2.46, 5.71], [4.536, 2.476, 0.322], [5.263, 10.621, 0.641], [10.633, 6.777, 6.116], [10.031, 3.176, 2.768], [4.52, 7.592, 10.737], [6.533, 0.468, 2.732], [4.641, 0.272, 9.194], [9.43, 10.201, 1.012], [9.92, 0.344, 3.648], [6.069, 6.751, 3.81], [4.17, 0.417, 4.182], [3.111, 10.461, 6.476], [1.561, 3.67, 1.932], [8.606, 8.298, 7.226], [2.761, 2.761, 8.533], [0.321, 1.457, 6.699], [0.519, 1.104, 1.461], [8.295, 2.521, 0.923], [3.28, 0.61, 1.992], [8.084, 5.439, 6.236], [0.817, 4.769, 8.893], [10.341, 7.768, 2.981], [10.303, 3.816, 5.764], [6.74, 1.738, 9.727], [0.053, 8.764, 8.46], [7.803, 8.786, 3.808], [1.836, 6.759, 1.792], [9.142, 6.1, 8.835]]}}, "structure_relaxed_by_dft": {"cubic_cell_side_angstrom": 11.021, "positions_angstrom": {"Al": [[0.846, 2.793, 5.699], [0.533, 2.44, 2.743], [7.909, 6.629, 7.547], [7.0, 5.437, 0.896], [5.931, 6.73, 9.972], [5.168, 5.328, 7.578], [5.297, 1.058, 10.641], [2.917, 5.664, 5.271], [7.011, 3.426, 9.07], [1.741, 5.244, 2.735], [4.763, 4.205, 0.125], [0.26, 5.247, 5.648], [6.145, 2.767, 6.001], [8.689, 3.799, 6.544], [10.023, 1.665, 7.869], [4.686, 10.881, 5.714], [4.811, 10.872, 2.542], [10.047, 4.597, 9.206], [10.551, 10.672, 2.189], [6.112, 8.507, 4.302], [1.905, 10.917, 1.236], [10.371, 8.268, 6.951], [9.386, 3.9, 1.298], [2.288, 4.336, 7.906], [5.239, 5.218, 4.368], [0.531, 8.002, 1.763]], "La": [[6.761, 10.404, 8.076], [8.947, 1.0, 10.531], [3.76, 2.735, 3.117], [8.685, 6.427, 3.85], [7.215, 9.452, 1.437], [4.007, 8.016, 6.896], [1.578, 10.611, 8.407], [7.708, 2.415, 3.22], [1.609, 2.935, 10.615], [9.357, 8.186, 9.989], [1.7, 10.828, 4.583], [4.208, 7.008, 2.045], [8.754, 10.427, 5.273], [2.125, 6.783, 10.007]], "Mg": [[3.991, 9.63, 10.265], [0.564, 7.695, 4.541], [4.512, 2.006, 8.115]], "N": [[1.534, 2.067, 4.198], [5.861, 3.614, 7.634], [1.807, 4.4, 6.155], [5.723, 3.446, 4.342], [8.331, 5.156, 2.021], [6.181, 6.878, 8.184], [8.973, 3.272, 8.345], [6.324, 4.774, 10.25], [4.599, 5.833, 5.945], [3.408, 5.188, 3.549], [5.814, 9.438, 5.854], [1.102, 9.675, 2.323]], "O": [[10.957, 1.319, 9.363], [3.475, 5.601, 8.317], [0.52, 5.595, 3.951], [10.359, 4.066, 10.877], [8.844, 0.35, 7.661], [2.944, 8.684, 8.838], [5.455, 1.19, 6.558], [2.266, 10.652, 10.609], [2.335, 7.377, 5.303], [3.13, 4.828, 10.956], [0.168, 7.735, 0.084], [5.397, 5.012, 1.615], [7.638, 9.89, 10.082], [7.085, 7.176, 0.301], [10.871, 9.366, 5.637], [5.096, 9.104, 2.91], [7.9, 2.443, 5.715], [4.491, 2.47, 0.298], [5.227, 10.605, 0.64], [10.627, 6.765, 6.109], [10.017, 3.174, 2.776], [4.494, 7.579, 10.726], [6.514, 0.487, 2.702], [4.642, 0.253, 9.165], [9.42, 10.169, 0.98], [9.849, 0.358, 3.61], [6.066, 6.749, 3.795], [4.178, 0.414, 4.172], [3.103, 10.457, 6.462], [1.561, 3.667, 1.928], [8.603, 8.287, 7.222], [2.758, 2.741, 8.512], [0.324, 1.443, 6.704], [0.504, 1.115, 1.458], [8.267, 2.542, 0.925], [3.259, 0.613, 1.998], [8.078, 5.432, 6.236], [0.817, 4.748, 8.879], [10.334, 7.767, 2.99], [10.297, 3.799, 5.778], [6.713, 1.737, 9.72], [0.066, 8.751, 8.448], [7.791, 8.794, 3.81], [1.84, 6.765, 1.798], [9.126, 6.09, 8.843]]}}, "run_times": ["melt and quench on the learned potential PET-MAD-S 1.6 (with VASP's single points, to correct its pressure), 6 runs (100 atoms): 3,209 to 8,544 s each on 4 vCPUs (AMD EPYC, Intel Xeon).", "r²SCAN+rVV10 relaxation in VASP, 6 runs (100 atoms): 346 to 4,609 s each on 16 vCPUs (AMD EPYC).", "r²SCAN response to a field in VASP, 4 runs (100 atoms): 1,410 to 2,118 s each on 16 vCPUs (AMD EPYC).", "r²SCAN response to a field in VASP (again, by damped steps, as the Born charges had missed their sum rule) (100 atoms): 3,282 s on 16 vCPUs (AMD EPYC).", "r²SCAN+rVV10 force constants in VASP, 4 runs (100 atoms): 990 to 1,377 s each on 16 vCPUs (AMD EPYC).", "r²SCAN+rVV10 elastic constants in VASP, 6 runs (100 atoms): 924 to 2,236 s each on 16 vCPUs (AMD EPYC, Intel Xeon).", "HSE06 levels in VASP, 4 runs (100 atoms): 216 to 348 s each on 16 vCPUs (AMD EPYC).", "r²SCAN optical spectrum in VASP, 4 runs (100 atoms): 535 to 1,297 s each on 16 vCPUs (AMD EPYC, Intel Xeon)."]}